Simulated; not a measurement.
{"formula": "Nd3Te4", "space_group": "I-43d", "property": "relaxed structure and ground state", "method": {"name": "optB88-vdW", "program": "VASP 6.6.1", "in_general": "The crystal is relaxed with density functional theory in VASP, a plane-wave PAW code, using optB88-vdW, a nonlocal van der Waals functional, with spin. DFT starts from a learned potential's guess (PET-MAD or PET-OMat) where that lies near the starting structure, and from the starting structure too where the guess goes far. A few collinear magnetic orders are tried wherever a moment survives, and the relaxation keeps the starting symmetry unless such an order lowers it. All this is at 0 K, for perfectly ordered crystals, without zero-point energy, spin–orbit coupling or a Hubbard U. VASP gives the energies, forces and stresses, and our own optimiser moves the atoms and the cell, with the stress corrected for the finite cutoff.", "caveats": ["Holding 4f in the core can leave false steps in formation energy against La and Lu, which keep it in the valence. We haven't measured them in optB88-vdW. A frozen 4f shell overstates the lanthanides' contraction. In our r²SCAN tests against measured cells, insulators' volumes were typically 2% too large with Pr or Nd and 1 to 2% too small with Dy to Tm, against 0.5% too large with Y, La or Lu.", "Our PAW files hold the 4f electrons of Nd in the core, as those of a trivalent ion, so its 4f moments and levels are left out unless a method treats that shell by name."]}, "notes": ["Nd is calculated as trivalent, with its 4f electrons held in the core, so their moment and levels are left out.", "Holding 4f in the core can leave false steps in formation energy against La and Lu, which keep it in the valence. We haven't measured them in optB88-vdW. A frozen 4f shell overstates the lanthanides' contraction. In our r²SCAN tests against measured cells, insulators' volumes were typically 2% too large with Pr or Nd and 1 to 2% too small with Dy to Tm, against 0.5% too large with Y, La or Lu."], "values": {"volume_Å3_per_atom": 31.09, "density_g_per_cm3": 7.2, "formation_energy_eV_per_atom": -1.481, "band_gap_eV": 0.0, "magnetic_order_without_4f_moments": "none"}, "structure": {"cell": {"a": 9.548}, "sites": [["Nd", "12a", 0.375, 0, 0.25], ["Te", "16c", 0.074, 0.074, 0.074]], "relaxed_in": "optB88-vdW", "starting_structure": "a measured one from the Crystallography Open Database", "before_relaxation": {"space_group": "I-43d", "cell": {"a": 9.43}, "sites": [["Nd", "12a", 0.375, 0, 0.25], ["Te", "16c", 0.083, 0.083, 0.083]]}}, "measured": ["Measured at an unlisted temperature: a = 9.430 Å (Inorganic Materials (USSR) 2, 1506, 1966; COD 1539507). The relaxed volume is 3.8% larger. In the measured cell, the relaxed fractional coordinates put every atom within 0.15 Å of its measured place."], "notes_on_the_results": {"notes": ["Relaxed Nd₃Te₄: space group I-43d, 14 atoms in the primitive cell, 31.09 Å³ per atom, 7.20 g/cm³", "Neighbours: Nd has 8 Te (4 at 3.21 and 4 at 3.40 Å). Te has 6 Nd (3 at 3.21 and 3 at 3.40 Å).", "Formation energy: −1.481 eV per atom, from double hcp Nd (space group P6_3/mmc) and trigonal Te (space group P3_121).", "Magnetism: no moments. No lower state came from starting with parallel spins. Nd's 4f moment is left out, since its 4f electrons are held in the core.", "Band gap (optB88-vdW): none, so it is a metal. The density of states at the Fermi level, averaged over about 0.1 eV, is 0.75 per eV per atom."]}, "run_times": {"this_calculation": ["VASP, optB88-vdW single point, 4 runs (14 atoms): from 51 s (4×4×4 k-mesh, light settings) to 81 s (5×5×5 k-mesh) on 16 vCPUs, summing to 4.5 min.", "The learned potential PET-OMat, finite-difference Hessian to precondition DFT's relaxation (14 atoms): 7 s on 4 vCPUs (Intel Xeon).", "VASP, optB88-vdW relaxation (14 atoms, 4×4×4 k-mesh, 3 steps): 3.2 min on 16 vCPUs (AMD EPYC).", "VASP, optB88-vdW single point with band energies (14 atoms, 5×5×5 k-mesh, bands at 32 k-points): 2.1 min on 16 vCPUs (Intel Xeon).", "Together these used 2.6 vCPU-hours."]}}